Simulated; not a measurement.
{"formula": "Cs2Ca2NpO6", "space_group": "C2/m", "property": "relaxed structure and formation energy", "method": {"name": "r²SCAN+U (U = 1 eV on Np)", "program": "dft", "known_error": "On 18 oxides and halides of Np and Pu in our tests, each left out of the fit of its elements' energies, it missed measured formation enthalpies by 0.04 eV per atom on average, but, partly against estimated enthalpies, it put some halides 0.05 to 0.27 too low."}, "notes": ["A learned potential took the relaxation's first steps, and DFT finished it. No distortion of lower symmetry was looked for, except any that an order of spins or orbitals brings, so the crystal may be unstable against one.", "The values with spin–orbit coupling rest on a further run, with no atom moved and the spins started along c. All the others leave it out.", "The hull is built from a list of measured and predicted phases of these elements, in the same method. Most of those were relaxed by a learned potential and then loosely by DFT, which in a few left the potential's cell as it was.", "The energies of the metals with a U, and of O₂, F₂ and Cl₂, each have a shift that is fitted to measured formation enthalpies.", "A label such as O1 counts that element's sites, in the structure's order.", "The formation energy is relative to bcc Cs, fcc Ca, Np's fitted energy and O₂'s fitted energy.", "Our list of phases has no other structure of this formula, so none was compared.", "The moments on neptunium are the spins alone, without the orbital moment, which opposes the spin and is usually as large or larger. The real moments on neptunium, and their order, may be quite different, or they may vanish.", "Neptunium has no stable isotope, so this crystal is radioactive.", "The formation energy isn't corrected for spin–orbit coupling.", "In our tests on NpO₂ and PuO₂, the gap in r²SCAN+U was 0.9 to 1.4 eV too narrow (against the measured gaps in McCleskey et al., J. Appl. Phys. 113, 013515, 2013).", "With spin–orbit coupling a gap in r²SCAN+U is usually too narrow, so it needn't be nearer the real one than the gap without.", "r²SCAN+U can choose the wrong magnetic order, or give one to a crystal that really has none."], "caution": "Some of these results are doubtful; see the notes after them.", "values": {"formation_energy_eV_per_atom": -2.831, "energy_above_hull_meV_per_atom": 52, "band_gap_eV": 3.02, "gap_is_direct": true, "least_direct_gap_eV": 3.02, "density_g_per_cm3": 5.22, "volume_Å3_per_atom": 19.63, "magnetic_order": "ferromagnetic", "kind_of_order_is_decided_in_this_method": false, "net_moment_μB_per_formula_unit": 1.0, "band_gap_with_spin_orbit_eV": 2.72, "dimensions_of_bonding": 3, "is_polar": false, "nearest_neighbours_Å": {"Np–O": 2.08, "Ca–O": 2.37, "Cs–O": 3.02}, "neighbours": {"Cs": "6 O (2 at 3.02, 2 at 3.08 and 2 at 3.18 Å)", "Ca": "6 O (2 at 2.37, 2 at 2.38 and 2 at 2.42 Å) [CaO₆ octahedron, angles 72 to 103°]", "Np": "6 O (2 at 2.08 and 4 at 2.09 Å) [NpO₆ octahedron, angles 84 to 96°]", "O1": "1 Np at 2.08 Å, 2 Ca at 2.38 Å and 2 Cs at 3.02 Å", "O2": "1 Np at 2.09 Å, 2 Ca at 2.37 and 2.42 Å and 2 Cs at 3.08 and 3.18 Å"}, "shortest_distances_of_other_pairs_Å": {"Ca–Ca": 3.4, "Cs–Cs": 3.44, "Ca–Np": 3.46, "Cs–Ca": 3.96}, "lowest_mixture_of_other_formulas": [{"formula": "Cs2NpO4", "space_group": "I4/mmm", "share_of_atoms": 0.636, "formation_energy_eV_per_atom": -2.649, "structure_is_from": "the Materials Project"}, {"formula": "CaO", "space_group": "Fm-3m", "share_of_atoms": 0.364, "formation_energy_eV_per_atom": -3.293, "structure_is_from": "the Materials Project"}], "energy_above_that_mixture_meV_per_atom": 52}, "structure": {"cell": {"a": 6.059, "b": 10.32, "c": 7.243, "beta": 107.59}, "sites": [["Cs", "4g", 0, 0.1709, 0], ["Ca", "4h", 0, 0.3353, 0.5], ["Np", "2c", 0, 0, 0.5], ["O", "4i", 0.2351, 0, 0.3413], ["O", "8j", 0.2014, 0.1501, 0.6581]], "relaxed_in": "r²SCAN+U (U = 1 eV on Np)", "before_relaxation": {"source": "a calculated one from the Alexandria database", "space_group": "C2/m", "cell": {"a": 6.111, "b": 10.397, "c": 7.296, "beta": 107.39}, "sites": [["Cs", "4g", 0, 0.1708, 0], ["Ca", "4h", 0, 0.3353, 0.5], ["Np", "2c", 0, 0, 0.5], ["O", "4i", 0.2349, 0, 0.341], ["O", "8j", 0.2004, 0.1497, 0.6581]]}}, "notes_on_the_results": {"notes": ["The lowest orders that were compared lie within 1 meV per magnetic atom of each other, so in this method the crystal would order only below about 10 K, if at all, unless other pairs of spins couple more strongly.", "Through its 6 O, Ca shares edges with 3 Ca and 3 Np. Through its 6 O, Np shares edges with 6 Ca. That count leaves out Cs.", "The magnetic order is undecided, since the lowest states are too close to rank with confidence.", "Occupations of the f shells' natural orbitals, out of 1 for each spin, with U = 1 eV on Np: Np, majority 1.00, 0.38, 0.36 × 2, 0.14, 0.13, 0.12 and minority 0.28, 0.25 × 2, 0.13, 0.12 × 2, 0.00. These 5f orbitals are found without spin–orbit coupling, which would mix them, so the real states are combinations of them.", "The electrons with a U may settle in several states, and this is the lowest that a search found in this cell.", "The band gap is direct, at Γ. Both edges of the gap belong to the majority spin."]}, "run_times": {"relaxation_and_ground_state": ["The learned potential PET-OMat, first guess at the structure, which DFT may not use (11 atoms): 8 s on 4 vCPUs (Intel Xeon).", "r²SCAN+U single point, 13 runs: from 19 s (11 atoms, 30 k-points, light settings) to 74 s (22 atoms, 21 k-points, spin-polarised, light settings) on 4 vCPUs (Intel Xeon), summing to 8.3 min.", "r²SCAN+U single point, 6 runs (spin-polarised): from 14 s (22 atoms, 18 k-points, light settings) to 68 s (22 atoms, 96 k-points) on 16 vCPUs (Intel Xeon), summing to 3.4 min.", "r²SCAN+U search for the lowest filling of the orbitals, 2 runs (11 atoms, 18 k-points, spin-polarised, light settings): 16 to 66 s each on 4 vCPUs (Intel Xeon).", "r²SCAN+U relaxation (11 atoms, 48 k-points, spin-polarised, 6 steps): 42 s on 16 vCPUs (Intel Xeon).", "r²SCAN+U single point with band energies, 2 runs (11 atoms, 192 k-points, spin-polarised): 17 s (bands at 97 k-points) and 34 s (bands at 20 k-points) on 16 vCPUs.", "r²SCAN+U single point with band energies (11 atoms, 30 k-points, bands at 16 k-points, spin-polarised): 42 s on 4 vCPUs (Intel Xeon).", "r²SCAN+U+SOC single point with band energies, 2 runs (11 atoms, 30 k-points): 21 s (bands at 16 k-points) and 3.2 min (with a search for the band edges over many further k-points) on 16 vCPUs.", "Together these used 3.0 vCPU-hours."]}}